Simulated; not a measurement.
{"formula": "MgPd14Sn", "space_group": "P4/mmm", "property": "plasma frequency and Fermi velocity", "method": {"name": "r²SCAN", "program": "The DFT code and BoltzTraP2 26.3.1", "known_error": "In our tests on 28 metals, its plasma frequencies missed the measured ones by 13% in the median and were mostly too high, most of all in the magnets Fe and FeSn, at 1.7 and 2.6 times the measured."}, "notes": ["BoltzTraP2 interpolated the bands from 10115 irreducible k-points. The sums over the Fermi surface are at 300 K, without spin–orbit coupling. The plasma frequency is Drude's, unscreened. All electrons are taken to have one mean free path λ, which isn't calculated. Correlations that make electrons heavier are left out."], "structure": {"cell": {"a": 5.576, "c": 7.838}, "sites": [["Mg", "1a", 0, 0, 0], ["Pd", "1b", 0, 0, 0.5], ["Pd", "1d", 0.5, 0.5, 0.5], ["Pd", "2e", 0, 0.5, 0.5], ["Pd", "2f", 0, 0.5, 0], ["Pd", "8r", 0.2493, 0.2493, 0.2498], ["Sn", "1c", 0.5, 0.5, 0]], "relaxed_in": "r²SCAN", "starting_structure": "a calculated one from the Alexandria database"}, "values": {"plasma_frequency_eV": 4.27, "rms_fermi_velocity_1e5_m_per_s": 3.22, "resistivity_times_mean_free_path_1e-16_ohm_m2": 10.2, "lowest_plasma_frequency_eV": 3.83, "highest_plasma_frequency_eV": 4.48, "resistivity_times_mean_free_path_along_best_axis_1e-16_ohm_m2": 9.46, "resistivity_times_mean_free_path_along_worst_axis_1e-16_ohm_m2": 11.9}, "ground_state": {"method": "r²SCAN", "program": "dft", "energy_above_hull_meV_per_atom": 12, "magnetic_order": "none"}, "notes_on_the_results": {"notes": ["The plasma frequency is 4.48 eV in the ab plane and 3.83 along c, with a root mean square of 4.27. On their own k-mesh, these sums have 1.03 states per eV and atom at the Fermi level.", "The resistivity times λ is 9.46 × 10⁻¹⁶ Ω m² in the ab plane and 11.9 along c, with a harmonic mean of 10.2."]}, "run_times": {"this_property": ["r²SCAN single point with band energies, 38 runs (16 atoms, 245 k-points): from 9 s (bands at 40 k-points) to 89 s (bands at 224 k-points) on 16 vCPUs, summing to 24 min.", "BoltzTraP2, band interpolation and Boltzmann transport, 5 runs (16 atoms, 18 bands): from 6 s (40 irreducible k-points) to 20 s (1,404 irreducible k-points) on 4 vCPUs (Intel Xeon), summing to 51 s.", "BoltzTraP2, band interpolation and Boltzmann transport, 2 runs (16 atoms, 18 bands): 97 s (3,672 irreducible k-points) and 8.9 min (10,115 irreducible k-points) on 32 vCPUs.", "Together these used 12 vCPU-hours."]}}